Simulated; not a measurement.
{"material": "amorphous SiO₂/largely crystalline HfO₂ with an oxide layer of 75% Sn and 25% Sc", "family": "dipole layers between amorphous silica and largely crystalline hafnia", "design": {"dopant": "Sc", "codopant": "Sn", "share": 75}, "added_cations_1e14_per_cm2": {"Sc": 1.81, "Sn": 5.44}, "method": "Learned potentials made this structure. NEP89 quenched the two films, and PET-MAD relaxed them, and then, with every mass set to 25 u, melted the middle of the stack at 5000 K, held it at 3200 K for 4.5 ps, cooled it to 1400 K in 9 ps and then to 100 K, and relaxed it. r²SCAN at 500 eV (PAW, Γ point, dipole correction) then relaxed it for up to 12 steps, towards 0.12 eV/Å. Atoms tagged 0 stayed where the potentials put them, and those tagged 2 moved as one body. The undoped stacks' and crystalline oxides' values were calculated beforehand in the DFT code, with the same PAW files. A threshold shift is the vacuum step of a blank, which is the same stack with a layer of HfO₂, less this stack's.", "check_against_measurements": "This method missed its check: for six elements, differences between mean shifts were 0.32 V off, where 0.25 was allowed and predicting no change gives 0.44. That supports a large change's direction, and not its size. The other quantities are unchecked. Measured with Sc alone, in other stacks: −0.05 V for a whole film of its oxide, with fixed charge taken out (Adachi et al., ECS Transactions 11(4), 157, 2007). No measured shift was compared for Sn.", "limits": "There is no silicon channel, gate metal or fixed charge, and the layer was put at the interface by hand. The potentials have no explicit long-range electrostatics. PET-MAD's energies favour large dipoles more than r²SCAN's do, so it probably exaggerates differences between layers. The slab's free faces can set its gap. The melt's height is fixed by an assumed volume for each oxide, which the added thickness mostly repeats.", "note": "This is one small glass. Its step scatters from glass to glass by 0.6 to 1.2 V, depending on the layer, so only the mean of many is a prediction. A state's shares are as the DFT code divides it among the atoms, and another division would give other shares.", "zero_of_the_shifts": "The blank only adds HfO₂ to HfO₂, which should shift nothing, yet its vacuum step lies 0.26 ± 0.05 V from that of the stack with no layer, for an unknown cause. So the zero of these shifts is unsure by about that much, and those from the blank were mostly more negative than the measured ones. This layer's mean shift is negative from the blank and positive from the stack with no layer, so the calculation doesn't show which way it moves a threshold.", "threshold_shift_of_all_cells_V": {"mean": -0.063, "standard_error": 0.071, "cells": 120, "mean_from_the_stack_with_no_layer": 0.221}, "r2SCAN": {"vacuum_step_hafnia_less_silica_eV": -1.517, "slab_gap_eV": 3.52, "highest_filled_state_shares": {"Si": 0.0, "O": 0.95, "Hf": 0.03, "Sc": 0.0, "Sn": 0.01}, "lowest_empty_state_shares": {"Si": 0.01, "O": 0.55, "Hf": 0.1, "Sc": 0.08, "Sn": 0.26}, "threshold_shift_V": -0.335, "largest_force_left_eV_per_angstrom": 0.111, "dopants": {"Sc": {"effective_coordination_number": 3.79, "oxygen_bond_angstrom": 2.008, "share_of_its_oxygens_on_Si": 0.43, "share_of_its_oxygens_on_Hf": 0.29}, "Sn": {"effective_coordination_number": 5.29, "oxygen_bond_angstrom": 2.034, "share_of_its_oxygens_on_Si": 0.21, "share_of_its_oxygens_on_Hf": 0.76}}, "Si_O_Si_bridges": 43, "oxygens_on_one_Si": 10, "O_O_bonds": 0}, "structure_from_the_learned_potentials": {"cell_angstrom": [10.5, 10.5, 29.0], "elements": "Si Si Si O O O O O Si O O O O O O O O O Si O Si O O O Si O O O O O Si O Si O O Si Si O Si Si Si O O O Si O O O Si O O Si O Si Si O O O O O O O O Si O O O Si Si O Si Si Hf O O Hf Hf O Hf O O O O O O Hf O Hf O Hf Hf O O Hf Hf O O O O Hf O O Hf O O O O Hf Hf Hf O Hf O O O O O Hf O O O O O Hf O Hf Hf O Hf O O O Hf O Hf O O O O O Hf O O O Sc O Sn O O O O O O O Sc O O O O O Sn O O Sn Sn Sn Sn", "tags": "10100011001001011011010010101011010110001111011001101101000110010101100012212221222112122222121212221112112111221111212111212122111122222121112111111111111111111111111", "positions_angstrom": [[4.004, 8.107, 12.55], [5.356, 6.507, 5.77], [5.542, 1.549, 9.117], [4.18, 5.397, 5.609], [1.628, 4.806, 5.538], [1.114, 8.47, 7.704], [4.866, 2.211, 10.464], [4.087, 4.002, 12.178], [8.049, 5.33, 5.982], [6.78, 2.412, 8.435], [0.492, 2.515, 12.764], [6.089, 2.103, 5.918], [2.906, 4.525, 7.833], [2.984, 1.647, 12.487], [0.042, 10.028, 5.906], [8.506, 2.465, 13.867], [4.366, 6.582, 12.096], [6.75, 5.894, 5.177], [3.235, 5.527, 9.032], [7.503, 9.1, 11.051], [1.043, 8.726, 6.112], [5.577, 8.02, 9.619], [2.514, 9.02, 5.553], [9.442, 9.755, 8.238], [0.333, 2.045, 9.31], [4.476, 9.098, 7.456], [2.42, 8.335, 12.252], [7.927, 3.803, 6.49], [9.874, 9.044, 19.799], [8.487, 1.21, 6.687], [9.444, 3.72, 10.181], [1.349, 1.38, 10.392], [0.017, 8.71, 8.862], [9.078, 3.92, 11.711], [3.513, 2.834, 5.896], [1.395, 1.421, 12.022], [7.829, 4.234, 16.685], [0.571, 7.324, 5.452], [4.574, 1.642, 6.27], [4.758, 7.742, 8.29], [4.402, 2.42, 12.003], [9.243, 2.111, 9.793], [5.978, 0.101, 9.65], [4.863, 9.247, 11.742], [0.358, 5.767, 5.891], [0.504, 3.658, 9.579], [0.971, 10.45, 12.532], [5.62, 6.753, 7.353], [9.351, 6.058, 8.416], [2.442, 5.49, 10.487], [8.752, 4.917, 9.381], [4.083, 9.208, 5.876], [4.671, 5.156, 9.793], [9.616, 3.368, 13.151], [9.804, 0.37, 7.11], [9.698, 7.373, 9.253], [4.896, 7.964, 5.151], [0.142, 5.61, 7.511], [4.504, 1.344, 7.874], [6.682, 3.034, 16.663], [2.028, 4.743, 15.274], [0.369, 1.413, 7.814], [4.37, 0.25, 5.452], [3.91, 5.299, 11.25], [9.456, 5.36, 5.155], [0.815, 9.139, 10.212], [3.315, 7.041, 8.457], [0.967, 8.969, 11.832], [6.003, 9.268, 10.553], [8.207, 6.273, 7.302], [3.06, 4.377, 6.21], [7.349, 2.369, 6.899], [9.803, 7.727, 18.094], [9.92, 5.183, 23.793], [6.423, 7.99, 23.848], [8.073, 10.044, 19.73], [1.173, 9.141, 23.417], [9.922, 10.433, 23.794], [8.17, 3.89, 23.422], [1.209, 0.657, 18.031], [1.172, 7.671, 22.027], [1.17, 5.147, 21.835], [2.92, 5.183, 23.788], [2.932, 3.736, 20.213], [8.105, 1.064, 18.313], [2.922, 1.307, 22.318], [4.694, 0.833, 18.147], [8.173, 9.14, 23.421], [6.418, 2.74, 23.849], [6.42, 1.304, 22.324], [1.171, 3.891, 23.416], [8.169, 2.42, 22.035], [6.472, 6.236, 20.151], [2.922, 6.557, 22.318], [8.251, 4.919, 19.791], [4.68, 10.396, 21.836], [7.942, 8.433, 18.254], [2.922, 7.993, 23.844], [4.677, 5.147, 21.837], [4.672, 3.891, 23.419], [10.063, 6.153, 16.943], [7.597, 5.39, 17.908], [1.169, 10.01, 19.741], [8.172, 7.67, 22.032], [3.228, 2.477, 16.218], [2.186, 5.578, 17.973], [8.171, 5.144, 21.838], [4.652, 4.737, 19.797], [1.342, 8.903, 16.038], [6.235, 6.345, 14.728], [4.674, 7.671, 22.03], [9.919, 1.305, 22.321], [2.963, 6.265, 20.24], [9.828, 3.665, 19.727], [9.993, 9.097, 16.65], [4.718, 6.037, 18.163], [8.171, 10.395, 21.839], [3.479, 4.568, 16.514], [6.421, 5.181, 23.796], [10.034, 1.021, 20.156], [7.324, 7.041, 13.253], [1.289, 8.361, 18.199], [1.17, 10.396, 21.834], [10.03, 2.128, 18.402], [9.924, 7.992, 23.844], [4.69, 10.059, 19.783], [4.675, 9.141, 23.419], [1.169, 2.42, 22.027], [1.337, 4.73, 19.653], [3.058, 7.77, 16.452], [6.342, 0.985, 20.187], [9.85, 6.268, 19.943], [6.423, 6.554, 22.322], [4.672, 2.422, 22.029], [9.921, 6.556, 22.32], [6.422, 10.431, 23.797], [2.923, 10.434, 23.787], [6.147, 7.647, 16.236], [2.919, 2.743, 23.842], [6.354, 8.951, 20.025], [3.065, 7.404, 18.521], [2.893, 0.979, 20.112], [9.922, 2.742, 23.846], [2.962, 8.943, 19.954], [7.037, 1.26, 14.329], [9.174, 3.403, 17.054], [6.274, 2.131, 18.416], [10.165, 8.179, 12.349], [4.583, 8.071, 14.074], [6.529, 3.661, 19.739], [7.649, 5.129, 15.37], [4.415, 3.412, 18.214], [2.804, 10.175, 15.34], [0.879, 7.58, 14.723], [3.775, 1.311, 14.737], [4.738, 8.716, 18.091], [4.791, 5.098, 15.198], [9.981, 4.712, 13.926], [5.402, 0.287, 15.404], [5.331, 1.905, 13.228], [0.404, 5.752, 15.238], [1.313, 3.17, 18.267], [7.844, 10.121, 13.867], [4.587, 9.007, 15.901], [6.313, 7.335, 18.367], [2.917, 1.95, 18.27], [8.308, 8.618, 12.756]]}, "structure_after_r2SCAN": {"cell_angstrom": [10.5, 10.5, 29.0], "elements": "Si Si Si O O O O O Si O O O O O O O O O Si O Si O O O Si O O O O O Si O Si O O Si Si O Si Si Si O O O Si O O O Si O O Si O Si Si O O O O O O O O Si O O O Si Si O Si Si Hf O O Hf Hf O Hf O O O O O O Hf O Hf O Hf Hf O O Hf Hf O O O O Hf O O Hf O O O O Hf Hf Hf O Hf O O O O O Hf O O O O O Hf O Hf Hf O Hf O O O Hf O Hf O O O O O Hf O O O Sc O Sn O O O O O O O Sc O O O O O Sn O O Sn Sn Sn Sn", "tags": "10100011001001011011010010101011010110001111011001101101000110010101100012212221222112122222121212221112112111221111212111212122111122222121112111111111111111111111111", "positions_angstrom": [[4.189, 8.143, 12.46], [5.356, 6.507, 5.77], [5.57, 1.523, 9.085], [4.18, 5.397, 5.609], [1.628, 4.806, 5.538], [1.114, 8.47, 7.704], [4.896, 2.172, 10.42], [4.271, 4.025, 12.133], [8.049, 5.33, 5.982], [6.78, 2.412, 8.435], [0.571, 2.496, 12.72], [6.089, 2.103, 5.918], [2.906, 4.525, 7.833], [3.078, 1.706, 12.452], [0.042, 10.028, 5.906], [8.645, 2.497, 13.899], [4.527, 6.605, 12.029], [6.75, 5.894, 5.177], [3.278, 5.519, 9.023], [7.694, 9.056, 10.84], [1.043, 8.726, 6.112], [5.6, 8.012, 9.602], [2.514, 9.02, 5.553], [9.442, 9.755, 8.238], [0.362, 2.049, 9.308], [4.476, 9.098, 7.456], [2.621, 8.4, 12.104], [7.927, 3.803, 6.49], [10.07, 9.163, 19.651], [8.487, 1.21, 6.687], [9.475, 3.721, 10.181], [1.421, 1.4, 10.358], [0.017, 8.71, 8.862], [9.135, 3.931, 11.716], [3.513, 2.834, 5.896], [1.499, 1.426, 11.986], [7.99, 4.389, 16.583], [0.571, 7.324, 5.452], [4.574, 1.642, 6.27], [4.758, 7.742, 8.29], [4.502, 2.436, 11.954], [9.284, 2.104, 9.824], [6.083, 0.09, 9.571], [5.104, 9.282, 11.72], [0.358, 5.767, 5.891], [0.527, 3.665, 9.566], [1.111, 10.444, 12.492], [5.62, 6.753, 7.353], [9.351, 6.058, 8.416], [2.548, 5.466, 10.506], [8.764, 4.911, 9.384], [4.083, 9.208, 5.876], [4.752, 5.173, 9.722], [9.732, 3.384, 13.134], [9.804, 0.37, 7.11], [9.714, 7.367, 9.262], [4.896, 7.964, 5.151], [0.142, 5.61, 7.511], [4.504, 1.344, 7.874], [6.833, 3.214, 16.594], [2.217, 4.786, 15.146], [0.369, 1.413, 7.814], [4.37, 0.25, 5.452], [4.05, 5.313, 11.207], [9.456, 5.36, 5.155], [0.855, 9.174, 10.171], [3.315, 7.041, 8.457], [1.123, 8.974, 11.769], [6.157, 9.256, 10.461], [8.207, 6.273, 7.302], [3.06, 4.377, 6.21], [7.349, 2.369, 6.899], [9.988, 7.858, 17.942], [10.122, 5.302, 23.66], [6.625, 8.109, 23.715], [8.273, 10.167, 19.6], [1.376, 9.26, 23.284], [10.124, 10.552, 23.661], [8.373, 4.009, 23.289], [1.408, 0.782, 17.909], [1.374, 7.79, 21.894], [1.372, 5.266, 21.702], [3.123, 5.302, 23.656], [3.119, 3.858, 20.078], [8.299, 1.199, 18.186], [3.124, 1.426, 22.186], [4.886, 0.963, 18.034], [8.376, 9.259, 23.289], [6.621, 2.859, 23.716], [6.623, 1.423, 22.191], [1.373, 4.01, 23.284], [8.371, 2.538, 21.902], [6.678, 6.372, 20.028], [3.125, 6.676, 22.186], [8.459, 5.04, 19.666], [4.882, 10.515, 21.703], [8.126, 8.575, 18.114], [3.125, 8.112, 23.711], [4.879, 5.266, 21.704], [4.874, 4.01, 23.286], [10.272, 6.279, 16.804], [7.788, 5.582, 17.789], [1.36, 10.128, 19.606], [8.374, 7.789, 21.9], [3.416, 2.577, 16.132], [2.38, 5.703, 17.847], [8.373, 5.263, 21.706], [4.838, 4.863, 19.677], [1.552, 8.989, 15.902], [6.385, 6.417, 14.579], [4.876, 7.79, 21.898], [10.122, 1.424, 22.188], [3.162, 6.386, 20.108], [10.012, 3.772, 19.627], [10.192, 9.191, 16.48], [4.919, 6.157, 18.046], [8.373, 10.514, 21.706], [3.655, 4.67, 16.41], [6.623, 5.3, 23.663], [10.23, 1.136, 20.019], [7.436, 7.022, 13.032], [1.483, 8.478, 18.056], [1.372, 10.515, 21.702], [10.216, 2.261, 18.283], [10.127, 8.111, 23.712], [4.896, 10.172, 19.654], [4.878, 9.26, 23.286], [1.372, 2.539, 21.895], [1.514, 4.86, 19.527], [3.274, 7.854, 16.334], [6.542, 1.117, 20.056], [10.07, 6.379, 19.806], [6.625, 6.674, 22.19], [4.874, 2.54, 21.896], [10.123, 6.675, 22.188], [6.624, 10.55, 23.665], [3.125, 10.552, 23.654], [6.363, 7.728, 16.092], [3.122, 2.862, 23.71], [6.561, 9.085, 19.91], [3.259, 7.528, 18.4], [3.091, 1.1, 19.993], [10.124, 2.862, 23.713], [3.163, 9.072, 19.815], [7.211, 1.19, 14.153], [9.332, 3.573, 16.985], [6.468, 2.258, 18.3], [10.366, 8.122, 12.309], [4.746, 8.111, 13.991], [6.738, 3.794, 19.609], [7.824, 5.258, 15.25], [4.601, 3.529, 18.113], [3.021, 10.263, 15.229], [1.15, 7.635, 14.601], [3.984, 1.394, 14.687], [4.96, 8.819, 17.963], [4.965, 5.173, 15.09], [10.17, 4.725, 13.874], [5.637, 0.333, 15.317], [5.471, 1.906, 13.138], [0.615, 5.826, 15.121], [1.494, 3.301, 18.144], [8.043, 10.102, 13.606], [4.805, 9.074, 15.797], [6.533, 7.427, 18.218], [3.103, 2.088, 18.185], [8.482, 8.553, 12.549]]}, "run_times": ["melt and quench of 2 cells with the learned potential PET-MAD, 64 runs (167 atoms): 2,119 to 5,516 s each on 4 vCPUs (AMD EPYC, Intel Xeon).", "r²SCAN relaxation, 127 runs (167 atoms): 116 to 1,240 s each on 16 vCPUs (AMD EPYC, Intel Xeon).", "HSE06 single point, 4 runs (167 atoms): 439 to 842 s each on 16 vCPUs (AMD EPYC, Intel Xeon)."]}